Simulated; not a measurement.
{"formula": "C14H17FO4", "space_group": "P-1", "property": "refractive index and optical absorption", "method": {"name": "r²SCAN+rVV10 by independent particles, moved to HSE06's gap, without excitons, local fields, phonons or spin–orbit coupling", "program": "dft", "known_error": "In our tests on three crystals of molecules or rare-gas atoms the refractive index was 6 to 9% too high, partly because their relaxed cells are denser than the measured ones."}, "notes": ["Local fields, which are strong in a molecule or a molecular ion, would lower the index most along its bonds, and can halve the birefringence, though they hardly changed a carbonate's.", "The onsets rest on HSE06's gap, which is too narrow in such crystals, and leave out excitons, which lower a real edge and so take back much of that error, or reverse it. In our two tests, that gap lay 0.3 and 0.4 eV above the measured edge of absorption.", "Coordinates of k are in the reciprocal axes of the conventional cell.", "The remaining notes are on the crystal's structure and ground state.", "In a crystal of molecules, the gap in r²SCAN+rVV10 was typically 35 to 45% narrower than by G₀W₀ in our tests."], "structure": {"cell": {"a": 7.084, "b": 7.798, "c": 11.633, "alpha": 88.36, "beta": 77.19, "gamma": 73.85}, "sites": [["C", "2i", 0.038, 0.2279, 0.2914], ["C", "2i", 0.0387, 0.5884, 0.7127], ["C", "2i", 0.0752, 0.8763, 0.7373], ["C", "2i", 0.1574, 0.1681, 0.9877], ["C", "2i", 0.221, 0.5088, 0.7452], ["C", "2i", 0.2533, 0.8073, 0.7731], ["C", "2i", 0.2732, 0.2601, 0.5355], ["C", "2i", 0.2875, 0.2916, 0.9675], ["C", "2i", 0.302, 0.3088, 0.7456], ["C", "2i", 0.3221, 0.6219, 0.7802], ["C", "2i", 0.3907, 0.7347, 0.4339], ["C", "2i", 0.4132, 0.2199, 0.6216], ["C", "2i", 0.4265, 0.6255, 0.1679], ["C", "2i", 0.4262, 0.2604, 0.8408], ["H", "2i", 0.0466, 0.4972, 0.3091], ["H", "2i", 0.0925, 0.8645, 0.0271], ["H", "2i", 0.1808, 0.166, 0.3143], ["H", "2i", 0.1334, 0.2239, 0.5692], ["H", "2i", 0.1724, 0.2552, 0.7714], ["H", "2i", 0.1948, 0.4302, 0.9797], ["H", "2i", 0.2344, 0.4013, 0.5142], ["H", "2i", 0.2671, 0.8044, 0.3932], ["H", "2i", 0.3069, 0.6682, 0.2467], ["H", "2i", 0.3503, 0.1833, 0.4532], ["H", "2i", 0.3368, 0.8922, 0.7979], ["H", "2i", 0.3452, 0.7744, 0.5274], ["H", "2i", 0.3592, 0.6438, 0.091], ["H", "2i", 0.3838, 0.2647, 0.0313], ["H", "2i", 0.3833, 0.9545, 0.1174], ["H", "2i", 0.4095, 0.5909, 0.4281], ["H", "2i", 0.4495, 0.0761, 0.6354], ["O", "2i", 0.0207, 0.7684, 0.0363], ["O", "2i", 0.2158, 0.0133, 0.0198], ["O", "2i", 0.4617, 0.9207, 0.178], ["O", "2i", 0.4842, 0.5632, 0.8299], ["F", "2i", 0.0043, 0.0561, 0.7332]], "relaxed_in": "r²SCAN+rVV10", "starting_structure": "a measured one from the Crystallography Open Database"}, "values": {"refractive_index_at_long_wavelengths": 1.67, "electronic_permittivity": 2.8, "refractive_index_at_589_nm": 1.7, "refractive_index_at_589_nm_by_polarisation": {"at 31° from c": 1.56, "at 38° from a": 1.74, "at 51° from b": 1.79}, "birefringence_at_long_wavelengths": 0.213, "birefringence_at_589_nm": 0.235, "abbe_number": 35, "onset_of_direct_absorption_at_1_per_μm_eV": 4.72, "onset_above_band_gap_eV": 0.03, "onset_of_direct_absorption_at_10_per_μm_eV": 5.36, "direct_absorption_at_589_nm_per_μm": 0, "efficiency_of_an_ideal_solar_cell_0.5_μm_thick_by_direct_absorption_percent": 0.0}, "ground_state": {"method": "r²SCAN+rVV10", "program": "dft", "energy_above_hull_meV_per_atom": 171, "magnetic_order": "none"}, "notes_on_the_results": {"notes": ["Every transition is moved up by 0.96 eV, which makes the least direct gap 4.69 eV, as in HSE06. That is also its band gap, to within 0.02 eV.", "The transition across r²SCAN+rVV10's least direct gap, at the zone-boundary point k = (0, 0.5, −0.5), is forbidden or nearly so: its Kane energy 2|p|²/m is under 0.01 eV. The first transition at that point whose mean Kane energy is 1 eV or more lies 0.72 eV higher.", "Some polarisation reaches 1 per μm at 4.70 eV, and at 5.38 eV all of them do, a spread of 0.69 eV. The first polarisation lies at 28° from b and the last at 36° from c, 81° apart. In between, the strongest absorption falls back to 0.02 per μm, at 5.04 eV.", "Up to 12 eV, the mean ε₂, smoothed by 0.1 eV, has peaks of 2.7 at 5.4 eV, 4.1 at 5.9 eV, 3.2 at 6.5 eV and 1.3 at 8.1 eV.", "The remaining notes are on the crystal's structure and ground state.", "Its volume ends 7% smaller than in the measured structure from which it began. The calculation leaves out thermal and zero-point expansion."]}, "run_times": {"this_property": ["HSE06 single point with band energies (72 atoms, 12 k-points, bands at 6 k-points): 39 s on 32 vCPUs (Intel Xeon).", "r²SCAN+rVV10 single point with independent-particle optics (72 atoms, 32 k-points, 261 bands, k·p interpolation between the k-points): 47 s on 16 vCPUs (Intel Xeon).", "r²SCAN+rVV10 single point with independent-particle optics (72 atoms, 32 k-points, 1 k-point for the optics, 103 empty bands): 34 s on 16 vCPUs (AMD EPYC).", "Together these used 42 vCPU-minutes."]}}